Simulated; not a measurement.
{"formula": "WO3", "space_group": "Im-3", "property": "spin–orbit splittings at the band edges", "method": {"name": "r²SCAN with spin–orbit coupling", "program": "dft", "known_error": "In our tests on 11 semiconductors with no atom heavier than tellurium, r²SCAN's split-off energies were typically 5% under the measured ones (in Carrier and Wei, arXiv:cond-mat/0403409), while its gaps are usually too narrow, and its spin splittings have had only one test against measurement (Sakano et al., arXiv:1205.3005)."}, "notes": ["The bands, and so the gap, were made self-consistent with spin–orbit coupling, with no atom moved.", "The crystal has an inversion, which with time reversal keeps every level twofold, so no band's spins are split.", "The remaining notes are on the crystal's structure and ground state.", "The gap in r²SCAN is typically 20 to 30% too narrow, by our tests.", "With spin–orbit coupling a gap in r²SCAN is usually too narrow, so it needn't be nearer the real one than the gap without."], "caution": "The crystal's structure or ground state is in some doubt; see the notes after the results.", "values": {"r²SCAN_gap_without_the_coupling_eV": 1.28, "r²SCAN_gap_with_the_coupling_eV": 1.09, "valence_top_at": "H", "conduction_bottom_at": "Γ", "valence_split_off_energy_eV": 0.02, "valence_spin_splitting_meV": 0, "valence_spin_splitting_coefficient_α_eV_Å": 0, "conduction_split_off_energy_eV": 0.55, "conduction_spin_splitting_meV": 0, "conduction_spin_splitting_coefficient_α_eV_Å": 0}, "measured": ["Measured on WO3 (P21/c): band gap 2.8 eV (approximate).", "Measured on WO3 (γ, monoclinic I): band gap 2.6 eV (298 K).", "Measured on WO3 (P21/c): band gap 2.7 eV (n-type)."], "structure": {"cell": {"a": 7.476}, "sites": [["W", "8c", 0.25, 0.25, 0.25], ["O", "24g", 0, 0.2159, 0.2802]], "relaxed_in": "r²SCAN", "starting_structure": "a calculated one from the Materials Project"}, "ground_state": {"method": "r²SCAN", "program": "dft", "energy_above_hull_meV_per_atom": 41, "magnetic_order": "none"}, "notes_on_the_results": {"notes": ["Without the coupling, the valence edge at H is a threefold level. With it, the edge there is fourfold, counting spins, and a twofold level lies 20 meV lower, which is the split-off energy.", "Without the coupling, the conduction edge at Γ is a threefold level. With it, the edge there is fourfold, counting spins, and a twofold level lies 550 meV higher, which is the split-off energy.", "The remaining notes are on the crystal's structure and ground state.", "The crystal lies 41 meV per atom above another structure of this formula, a measured one (COD 2106293) in space group P-1."]}, "run_times": {"this_property": ["r²SCAN+SOC single point with band energies (16 atoms, 4×4×4 k-mesh, with a search for the band edges over many further k-points): 6 s on 16 vCPUs (AMD EPYC)."]}}